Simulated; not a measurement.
{"formula": "Ti3ZnIn2", "space_group": "P4/mmm", "property": "a calculation that gave no result", "of": {"calculation": "magnetocrystalline anisotropy", "settings": {"functional": "r2SCAN", "self-consistent": false}}, "method": {"name": "magnetocrystalline anisotropy, for the crystal as relaxed in r²SCAN", "program": "dft"}, "notes": ["The remaining notes are on the crystal's structure and ground state.", "r²SCAN can give a metal moments that are too large, or that the real one lacks, and can choose the wrong order."], "caution": "The crystal's structure or ground state is in some doubt; see the notes after the results.", "structure": {"cell": {"a": 2.942, "c": 12.405}, "sites": [["Ti", "1a", 0, 0, 0], ["Ti", "2g", 0, 0, 0.3526], ["Zn", "1d", 0.5, 0.5, 0.5], ["In", "2h", 0.5, 0.5, 0.1744]], "relaxed_in": "r²SCAN", "starting_structure": "a calculated one from the Alexandria database"}, "ground_state": {"method": "r²SCAN", "program": "dft", "energy_above_hull_meV_per_atom": 19, "magnetic_order": "ferrimagnetic", "kind_of_order_is_decided_in_this_method": false}, "notes_on_the_results": {"notes": ["The anisotropy is not settled, since the spins' response to spin–orbit coupling could not be solved.", "The remaining notes are on the crystal's structure and ground state.", "The magnetic order is undecided, since the lowest states are too close to rank with confidence."]}, "run_times": {"this_calculation": ["r²SCAN single point with force-theorem magnetic anisotropy, stopped by an error (6 atoms, 507 k-points, spin-polarised): 20 s on 16 vCPUs (AMD EPYC)."]}}